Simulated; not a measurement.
{"formula": "Sr2RuIrO6", "space_group": "R-3", "property": "band gap", "method": {"name": "HSE06, without phonons or spin–orbit coupling", "program": "dft", "known_error": "In our one test on a magnet of a 4d or 5d metal HSE06's gap was about 2 eV wider than the measured one, and in 44 magnetic insulators of 3d metals it missed by 0.7 eV on average."}, "notes": ["The least direct gap is taken within one spin.", "HSE06's band edges were sought on its k-mesh, at points where the ground state's bands lie at or near their edges, and where its own levels pointed to a narrower gap. So a place that symmetry doesn't fix is usually taken from those bands, and is only rough.", "HSE06 with spin–orbit coupling isn't set up here for magnets.", "Spin–orbit coupling, which is left out, may change this gap.", "Coordinates of k are in the reciprocal axes of the conventional cell.", "The remaining notes are on the crystal's structure and ground state.", "The magnetic orders were compared without spin–orbit coupling, which is strong on Ru and Ir, and can change which is lowest.", "r²SCAN can choose the wrong magnetic order, or give one to a crystal that really has none."], "caution": "Some of these results are doubtful; see the notes after them.", "structure": {"cell": {"a": 5.638, "c": 13.304}, "sites": [["Sr", "6c", 0, 0, 0.2506], ["Ru", "3a", 0, 0, 0], ["Ir", "3b", 0, 0, 0.5], ["O", "18f", 0.0054, 0.4385, 0.7496]], "relaxed_in": "r²SCAN", "starting_structure": "a calculated one from the Alexandria database"}, "values": {"band_gap_eV": 0.68, "gap_type": "indirect", "valence_top_at": "near k = (0.1, 0.3, 1.41)", "conduction_bottom_at": "zone-boundary point k = (0.5, 0, 0.5)", "least_direct_gap_eV": 0.85, "least_direct_gap_at": "zone-boundary point k = (0.5, 0, 0.5)", "band_gap_with_spin_orbit_eV": null}, "ground_state": {"method": "r²SCAN", "program": "dft", "energy_above_hull_meV_per_atom": 26, "band_gap_eV": 0.1, "band_gap_with_spin_orbit_eV": 0.0, "magnetic_order": "ferromagnetic"}, "notes_on_the_results": {"notes": ["Both edges belong to the minority spin.", "HSE06 can hold up moments and open a false gap in a compound of a 4d or 5d metal that is really a metal, as many ruthenates and molybdates are."]}, "run_times": {"this_property": ["HSE06 single point with band energies, 2 runs (10 atoms, 4×4×4 k-mesh, spin-polarised): 32 s (bands at 4 k-points) and 34 s (bands at 7 k-points) on 16 vCPUs (AMD EPYC).", "PBEsol+U single point (10 atoms, 3×3×3 k-mesh, spin-polarised): 6 s on 4 vCPUs (AMD EPYC).", "HSE06 single point (10 atoms, 4×4×4 k-mesh, spin-polarised): 35 s on 16 vCPUs (AMD EPYC).", "Together these used 27 vCPU-minutes."]}}